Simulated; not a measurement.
{"formula": "Mg2SbN3", "space_group": "Cmc2_1", "property": "point defect", "of": {"defect": "V on Mg's site"}, "method": {"name": "r²SCAN supercell at one k-point, searched from several starting structures in PBEsol, relaxed in VASP, given its energies by single points in our DFT code, corrected for its size, and set against HSE06's band edges", "program": "VASP 6.6.1 for the supercells' structures, with our DFT code for their energies, our DFT code for the band edges and the permittivity, and pydefect 0.10.1 for the correction", "known_error": "Twenty-nine levels of Ti to Cu, nearly all in tetrahedral semiconductors, were 0.2 eV from measured ones on average, but both in gaps of over 3.5 eV were 0.8 too high; formation energies were 0.5 eV off for Schottky and Frenkel pairs, nearly all in halides, and a like calculation of neutral oxygen vacancies was 0.8 eV off. All those tests but the oxygen vacancies' had VASP's energies for the supercells, and not our DFT code's. The cells weren't relaxed again in our DFT code, which would usually change the energies only slightly. A capture's relaxation and emission peak are more sensitive to that."}, "notes": ["Charges from +3 to −1 were calculated, in a supercell of 72 atoms whose images lie 10.3 Å apart. There, at one mean-value k-point, away from Γ, VASP relaxed 27 defect structures with PBEsol, and then, with r²SCAN, the best at each charge that the defect held. A relaxation stops, often at its first step in the second functional, once it is predicted to gain under 4 meV more in the first or 8 meV in the second, and that gain is counted. One that runs out of steps may have up to 50 meV left. The size correction (after Kumagai and Oba) uses a static permittivity of 8.1 to 10.4 by axis.", "Where V has a partly filled d or f shell, its levels are less sure, since r²SCAN misplaces such a shell.", "The remaining notes are on the crystal's structure and ground state.", "The gap in r²SCAN is typically 20 to 30% too narrow, by our tests."], "caution": "Some of these results are doubtful; see the notes after them.", "values": {"host_band_gap_eV": 2.7, "stable_charges": [3, 2, 1, 0], "further_charges_may_be_stable": true, "transition_levels": [{"charges": "+3/+2", "above_valence_band_eV": 0.68, "below_conduction_band_eV": 2.02}, {"charges": "+2/+1", "above_valence_band_eV": 1.56, "below_conduction_band_eV": 1.14}, {"charges": "+1/0", "above_valence_band_eV": null, "below_conduction_band_eV": null}], "formation_energy_with_fermi_level_at_valence_band_top_eV": {"+3": -1.43, "+2": -0.75, "+1": 0.81, "0": null, "-1": 6.84}, "formation_energy_with_fermi_level_in_mid_gap_eV": 1.96, "growth_for_these_energies": {"chemical_potentials_from_elements_at_0_K_eV": {"V": -3.78, "Mg": -1.49}, "in_equilibrium_with": ["elemental Sb", "solid Mg₃N₂ from the Materials Project", "solid Mg₂VN₃ from the Materials Project"]}, "unpaired_electrons": {"+3": 0, "+2": 1, "+1": 2}, "capture_of_a_carrier": {"charge_before": 1, "captures": "hole", "zero_phonon_line_eV": 1.56, "relaxation_energy_eV": null, "mean_phonon_energy_meV": null, "huang_rhys_factor": null, "classical_barrier_to_nonradiative_capture_eV": null, "emission_peak_if_radiative_eV": null, "emission_width_at_300_K_eV": null}}, "structure": {"cell": {"a": 10.257, "b": 5.897, "c": 5.357}, "sites": [["Mg", "8b", 0.1703, 0.1622, 0], ["Sb", "4a", 0, 0.3244, 0.4942], ["N", "4a", 0, 0.347, 0.8752], ["N", "8b", 0.1606, 0.1745, 0.3893]], "relaxed_in": "r²SCAN", "starting_structure": "a calculated one from the Materials Project"}, "ground_state": {"method": "r²SCAN", "program": "our DFT code", "energy_above_hull_meV_per_atom": 0, "magnetic_order": "none"}, "notes_on_the_results": {"notes": ["Aligned by the mean electrostatic potential, HSE06's valence-band top lies 0.56 eV below r²SCAN's, and its conduction-band bottom 0.16 eV above r²SCAN's, whose gap is 1.99 eV with the supercell's settings. These values leave out spin–orbit coupling, which hardly changes the ground state's gap. Unless it is said below, a deep level stays put while those edges move, so its depth changes by that edge's shift.", "The formation energies and levels are from single points in our DFT code with r²SCAN, at the same k-point, on the structures that VASP relaxed: the perfect cell's and the defect's at charges of +3, +2, +1, 0 and −1. The elements' energies are our DFT code's too, as the chemical potentials are. The structures, the spins, the orbitals that decide which states count, the band masses and the relaxation that follows a capture are VASP's. So are r²SCAN's own gap and band edges above.", "The level (+1/0) isn't given: a further electron may well be held like the one before it, but this method can't show how deeply. It isn't known whether the defect can turn negative.", "At a charge of +3, it has 4 N at 1.82 to 1.93 Å, where Mg had 4 N at 2.07 to 2.16 Å. At a charge of +2, with one unpaired electron and 82% of the atoms' spin on one V, it has 4 N at 1.88 to 2.01 Å, where Mg had 4 N at 2.07 to 2.16 Å. At a charge of +1, with two unpaired electrons and 89% of the atoms' spin on one V, it has 4 N at 1.96 to 2.08 Å, where Mg had 4 N at 2.07 to 2.16 Å.", "At a charge of −1 it or the atoms near it can rearrange, but the best such structure that was found misses being stable by 0.66 eV where it comes nearest: it has 4 N at 1.70 to 2.10 Å, where Mg had 4 N at 2.07 to 2.16 Å, and lies 0.3 Å off the site, and 2 N atoms have moved 0.7 to 0.8 Å off their sites.", "By these energies the crystal can't form from N₂ at 1000 K and 1 bar (−1.03 eV for N), so the growth that needs the least of that gas is taken, whether or not it is the best.", "At a charge of +1 the defect can capture a hole from the valence-band top, which frees 1.56 eV. The energy that the atoms then give to phonons is too sensitive to the small forces that were left on the initial structure, so it isn't given, and nor is what follows from it. Any error in HSE06's gap passes into these energies. Transitions within V's own d or f shells weren't calculated.", "These further numbers aren't settled. By r²SCAN's own states, at +3, +2, +1, 0 and −1, (+1/0) lies 0.39 eV inside the conduction band.", "These numbers aren't settled, and are only for information. With the Fermi level at the valence-band top, the formation energy came out at 3.48 eV or less at a charge of 0. A bound isn't a run's energy, but that of the next charge with a weakly bound carrier added.", "With the Fermi level less than 0.48 eV above the valence-band top its energy is below zero, so it would form until it had pushed the Fermi level back.", "The size correction reaches 2.0 eV, so the energy at a charge of +3 is less sure. Only the nearest neighbours are listed, so longer bonds may be left out. HSE06 often makes so wide a gap too narrow, by a few tenths of an eV or, in the widest, by over 2 eV, so levels may lie further from one edge or both than is given, and one just inside the true gap may be missed. The edges' error also passes into the formation energies of charged states, and of those with a shallow or localised carrier.", "The remaining notes are on the crystal's structure and ground state.", "An estimate puts this formula's other structure higher. It rests on a stored DFT result in our DFT code's r²SCAN+rVV10, shifted by a fit to the scale of our DFT code's r²SCAN. Only the shift depends on a structure that a learned potential relaxed."]}, "run_times": {"this_property": ["Our DFT code, r²SCAN single point, 7 runs: from 8 s (12 atoms, 72 k-points) to 75 s (72 atoms, 1 k-point, spin-polarised) on 4 vCPUs, summing to 3.9 min.", "Our DFT code, HSE06 single point with band energies (12 atoms, 64 k-points, bands at 2 k-points): 38 s on 16 vCPUs (AMD EPYC).", "Our DFT code, r²SCAN single point with band energies (12 atoms, 150 k-points, bands at 4 k-points): 11 s on 4 vCPUs (AMD EPYC).", "Our DFT code, r²SCAN DFPT Γ-point phonons, permittivity and Born charges with their ground state (12 atoms, 96 k-points, further k-points of its own for the field's response): 3.0 min on 4 vCPUs (Intel Xeon Platinum 8488C).", "pydefect, finite-size charge corrections, 28 runs: 1 to 3 s each on 4 vCPUs (AMD EPYC), summing to 64 s.", "Its runs, timed or not, include those on the perfect crystal, and any on an element, but not those behind its hull of competing phases."]}}